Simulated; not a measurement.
{"formula": "Rb2LaNdS4", "space_group": "P2/m", "property": "effective masses", "method": {"name": "r²SCAN+rVV10 without spin–orbit coupling or phonons, as the bare bands' conductivity masses, averaged over each edge's carriers at 300 K", "program": "Our DFT code and BoltzTraP2 26.3.1", "known_error": "We have no test with 4f electrons in the core, and in our tests against HSE06 with spin–orbit coupling, r²SCAN's mean masses were 8% off for the electrons of 12 semiconductors and 13% off for the holes of nine, which were mostly too light."}, "notes": ["A carrier's mass is the harmonic mean over directions.", "The distance to the next band is the least at one k-point, among the states within 0.1 eV of the edge.", "Real 4f levels, which are left out, can lie within the gap, and then take the place of a band edge.", "Coordinates of k are in the reciprocal axes of the conventional cell.", "The remaining notes are on the crystal's structure and ground state.", "Nd is calculated as trivalent, with its 4f electrons held in the core, so their moment and levels are left out. Its PAW file is pslibrary's, regenerated with an added f projector that was set by agreement with VASP.", "The gap in r²SCAN+rVV10 is usually too narrow, but the 4f levels that are left out, above all Pr's and Tb's, can really lie inside a wide gap, and make the real one narrower still."], "values": {"electron_mass_mₑ": 0.65, "electron_masses_by_direction_mₑ": {"at 13° from a": 0.61, "along b": 0.62, "at 13° from the normal to the ab plane": 0.75}, "electron_density_of_states_mass_mₑ": 0.99, "effective_density_of_conduction_states_at_300_K_per_cm3": 2.5e+19, "conduction_bottom_at": "zone-boundary point k = (0.5, 0.5, −0.5)", "distance_to_the_next_conduction_band_eV": 0.04, "hole_mass_mₑ": 1.2, "hole_masses_by_direction_mₑ": {"along a": 0.88, "along b": 0.91, "normal to the ab plane": 4.0}, "hole_density_of_states_mass_mₑ": 2.1, "effective_density_of_valence_states_at_300_K_per_cm3": 7.5e+19, "valence_top_at": "Γ", "distance_to_the_next_valence_band_eV": 0.0}, "structure": {"cell": {"a": 7.352, "b": 4.244, "c": 8.002, "beta": 107.82}, "sites": [["Rb", "1a", 0, 0, 0], ["Rb", "1e", 0.5, 0.5, 0], ["La", "1f", 0, 0.5, 0.5], ["Nd", "1g", 0.5, 0, 0.5], ["S", "2m", 0.2375, 0, 0.7009], ["S", "2n", 0.2702, 0.5, 0.2999]], "relaxed_in": "r²SCAN+rVV10", "starting_structure": "a calculated one from the Alexandria database"}, "ground_state": {"method": "r²SCAN+rVV10", "program": "our DFT code", "energy_above_hull_meV_per_atom": 1, "magnetic_order_without_4f_moments": "none"}, "run_times": {"this_property": ["Our DFT code, r²SCAN+rVV10 single point with band energies (8 atoms, 36 k-points, bands at 64 k-points): 14 s on 4 vCPUs (Intel Xeon).", "Our DFT code, r²SCAN+rVV10 single point with band energies, 5 runs (8 atoms, 36 k-points): from 5 s (bands at 109 k-points) to 26 s (bands at 278 k-points) on 16 vCPUs (Intel Xeon), summing to 64 s.", "BoltzTraP2, band interpolation and Boltzmann transport (8 atoms, 7 bands, 673 irreducible k-points): 48 s on 4 vCPUs (AMD EPYC).", "Together these used 21 vCPU-minutes."]}}